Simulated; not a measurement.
{"formula": "RbPdIO6", "space_group": "P312", "property": "spin–orbit splittings at the band edges", "method": {"name": "r²SCAN with spin–orbit coupling", "program": "dft", "known_error": "In our tests on 11 semiconductors with no atom heavier than tellurium, r²SCAN's split-off energies were typically 5% under the measured ones (in Carrier and Wei, arXiv:cond-mat/0403409), while its gaps are usually too narrow, and its spin splittings have had only one test against measurement (Sakano et al., arXiv:1205.3005)."}, "notes": ["The bands, and so the gap, were made self-consistent with spin–orbit coupling, with no atom moved.", "The remaining notes are on the crystal's structure and ground state.", "In our tests on compounds of Rh, Ir, Pd, Pt or Au with oxygen or a halogen, the gap in r²SCAN was typically 30 to 50% narrower than HSE06's, which may itself be too wide."], "structure": {"cell": {"a": 5.154, "c": 6.42}, "sites": [["Rb", "1a", 0, 0, 0], ["Pd", "1d", "1/3", "2/3", 0.5], ["I", "1f", "2/3", "1/3", 0.5], ["O", "6l", 0.3787, 0.0153, 0.6673]], "relaxed_in": "r²SCAN", "starting_structure": "a calculated one from the Open Quantum Materials Database"}, "values": {"r²SCAN_gap_without_the_coupling_eV": 2.05, "r²SCAN_gap_with_the_coupling_eV": 2.0, "valence_top_at": "K", "conduction_bottom_at": "K", "valence_spin_splitting_meV": 100, "conduction_spin_splitting_meV": 10}, "ground_state": {"method": "r²SCAN", "program": "dft", "energy_above_hull_meV_per_atom": 0, "magnetic_order": "none"}, "notes_on_the_results": {"notes": ["Without the coupling, neither edge is a threefold level that lies clear of the other bands, so no split-off energy is given.", "Spins at the valence edge: the band's two branches lie 100 meV apart, with their spins along [0 0 1]. The edge is a valley away from the k-points at which time reversal makes them meet, so it has no linear coefficient. Of such points the band comes nearest to the edge at M, 159 meV lower, near which its branches part by 2αk, with α of 0.28 eV Å roughly along [0 1 0] and next to nothing across it.", "Spins at the conduction edge: the band's two branches lie 10 meV apart, with their spins along [0 0 1]. The edge is a valley away from the k-points at which time reversal makes them meet, so it has no linear coefficient. Of such points the band comes nearest to the edge at L, 163 meV higher, near which its branches part by 2αk, with α of 0.12 eV Å roughly along [0 3 −1] and next to nothing across it."]}, "run_times": {"this_property": ["r²SCAN+SOC single point with band energies (9 atoms, 81 k-points, with a search for the band edges over many further k-points): 22 s on 16 vCPUs (Intel Xeon)."]}}